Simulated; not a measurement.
{"formula": "CrSb", "space_group": "P6_3/mmc", "property": "plasma frequency and Fermi velocity", "method": {"name": "r²SCAN", "program": "The DFT code and BoltzTraP2 26.3.1", "known_error": "In our tests on 28 metals, its plasma frequencies missed the measured ones by 13% in the median and were mostly too high, most of all in the magnets Fe and FeSn, at 1.7 and 2.6 times the measured."}, "notes": ["BoltzTraP2 interpolated the bands from 2128 irreducible k-points. The sums over the Fermi surface are at 300 K, without spin–orbit coupling. The plasma frequency is Drude's, unscreened. All electrons are taken to have one mean free path λ, which isn't calculated. Correlations that make electrons heavier are left out.", "These are the figures of the magnetic order that is given, and can change much with that order.", "The remaining notes are on the crystal's structure and ground state.", "r²SCAN can give a metal moments that are too large, or that the real one lacks, and can choose the wrong order.", "r²SCAN's large moments on Cr made several metals' volumes over 5% too large in our tests."], "caution": "The crystal's structure or ground state is in some doubt; see the notes after the results.", "structure": {"cell": {"a": 4.171, "c": 5.541}, "sites": [["Cr", "2a", 0, 0, 0], ["Sb", "2c", "1/3", "2/3", 0.25]], "relaxed_in": "r²SCAN", "starting_structure": "a measured one from the Crystallography Open Database"}, "values": {"plasma_frequency_eV": 2.85, "rms_fermi_velocity_1e5_m_per_s": 3.67, "resistivity_times_mean_free_path_1e-16_ohm_m2": 29.2, "lowest_plasma_frequency_eV": 2.83, "highest_plasma_frequency_eV": 2.9, "resistivity_times_mean_free_path_along_best_axis_1e-16_ohm_m2": 24.3, "resistivity_times_mean_free_path_along_worst_axis_1e-16_ohm_m2": 32.4}, "ground_state": {"method": "r²SCAN", "program": "dft", "energy_above_hull_meV_per_atom": 0, "magnetic_order": "antiferromagnetic"}, "notes_on_the_results": {"notes": ["The plasma frequency is 2.83 eV in the ab plane and 2.90 along c, with a root mean square of 2.85.", "The resistivity times λ is 32.4 × 10⁻¹⁶ Ω m² in the ab plane and 24.3 along c, with a harmonic mean of 29.2.", "The remaining notes are on the crystal's structure and ground state.", "Its volume ends 5% larger than in the measured structure from which it began, which is beyond the usual error."]}, "run_times": {"this_property": ["r²SCAN single point with band energies, 8 runs (4 atoms, 3,072 k-points, spin-polarised): from 11 s (bands at 120 k-points) to 22 s (bands at 1,064 k-points) on 16 vCPUs, summing to 2.1 min.", "BoltzTraP2, band interpolation and Boltzmann transport, 4 runs (4 atoms, 10 bands): from 15 s (315 irreducible k-points) to 40 s (2,128 irreducible k-points) on 4 vCPUs (AMD EPYC), summing to 88 s.", "Together these used 39 vCPU-minutes."]}}